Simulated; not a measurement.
{"formula": "SnPo", "space_group": "R3m", "property": "band gap", "method": {"name": "HSE06, without phonons or spin–orbit coupling, but for the values that name the coupling", "program": "dft", "known_error": "In our tests on 27 semiconductors to which it gave under 1 eV, HSE06 missed the measured gap by 0.2 eV on average."}, "notes": ["HSE06's band edges were sought on its k-mesh, at points where the ground state's bands lie at or near their edges, and where its own levels pointed to a narrower gap. So a place that symmetry doesn't fix is usually taken from those bands, and is only rough.", "The change that spin–orbit coupling makes to the gap is from HSE06 made self-consistent with it.", "In our tests on 16 gaps under 4 eV, HSE06 with the coupling was 0.2 eV narrower than measured on average, and it can be 1 eV narrower in an ionic crystal.", "Coordinates of k are in the reciprocal axes of the conventional cell.", "The remaining notes are on the crystal's structure and ground state.", "Nearly all the compounds of Po from which the hull is built are copies of like elements' compounds, so a missing competing phase is likelier than usual."], "caution": "Some of these results are doubtful; see the notes after them.", "values": {"band_gap_eV": 0.19, "gap_type": "indirect", "valence_top_at": "near k = (0.19, 0, 0.78)", "conduction_bottom_at": "near k = (0.48, 0.03, 0.5)", "least_direct_gap_eV": 0.22, "least_direct_gap_at": "near k = (0.48, 0.03, 0.51)", "band_gap_with_spin_orbit_eV": 0.0}, "structure": {"cell": {"a": 4.559, "c": 11.433}, "sites": [["Sn", "3a", 0, 0, 0], ["Po", "3a", 0, 0, 0.4801]], "relaxed_in": "r²SCAN+rVV10", "starting_structure": "a guess, made by putting other elements into another crystal's structure, with its cell estimated from like compounds, by learned potentials and a fit to DFT's volumes"}, "ground_state": {"method": "r²SCAN+rVV10", "program": "dft", "energy_above_hull_meV_per_atom": 0, "band_gap_eV": 0.13, "band_gap_with_spin_orbit_eV": 0.0, "magnetic_order": "none"}, "notes_on_the_results": {"notes": ["With the coupling, any gap is under 0.05 eV.", "The remaining notes are on the crystal's structure and ground state.", "The crystal's strongest bonds, judged by their lengths, formed layers before its relaxation, and now form a three-dimensional network."]}, "run_times": {"this_property": ["HSE06 single point with band energies, 4 runs (2 atoms, 6×6×6 k-mesh): from 17 s (bands at 9 k-points) to 32 s (bands at 15 k-points) on 16 vCPUs (AMD EPYC), summing to 1.8 min.", "HSE06+SOC single point with band energies (2 atoms, 6×6×6 k-mesh, bands at 2 k-points): 1.8 min on 16 vCPUs (AMD EPYC).", "Together these used 56 vCPU-minutes."]}}